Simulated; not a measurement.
{"formula": "Zr4TiZn", "space_group": "Cmmm", "property": "optical response and colour of a metal", "method": {"name": "r²SCAN", "program": "dft", "known_error": "In our tests on 21 metals, its reflectance near 633 nm missed the measured one by 4 percentage points in the median, but by 19 to 28 in copper, TiN and AuAl₂, and in an earlier test by 38 in VN."}, "notes": ["The spectrum is that of independent particles, without local fields or spin–orbit coupling. The free electrons' damping isn't calculated, but taken as 0.1 eV. The transitions between bands are smeared by 0.1 eV, and their lifetimes, which would smooth peaks and dips, are left out.", "A reflectance is a flat surface's at normal incidence, and the colour is that of its mirror reflection in daylight. They and ε are means over polarisations. The film is free-standing and has that mean ε, and the sunlight is AM1.5G. The sphere is far smaller than the wavelength, and a value for a range is a mean over photon energy.", "These are the figures of the magnetic order that is given, and can change much with that order. The plasma energy and colour can be far off if the moments are false.", "The lowest plasmon is taken as the first energy at which ε₁ rises through zero with an ε₂ under 2, or under 5 if that zero is sharp. The strongest peak of energy loss can lie far higher. Over 8 eV ε₁ often grazes zero, so the plasmon can be many eV wide, and another zero could have counted. Its energy hasn't been tested against measurement.", "The remaining notes are on the crystal's structure and ground state.", "r²SCAN can give a metal moments that are too large, or that the real one lacks, and can choose the wrong order."], "structure": {"cell": {"a": 4.668, "b": 11.551, "c": 4.665}, "sites": [["Zr", "4i", 0, 0.3399, 0], ["Zr", "4j", 0, 0.1575, 0.5], ["Ti", "2a", 0, 0, 0], ["Zn", "2c", 0.5, 0, 0.5]], "relaxed_in": "r²SCAN", "starting_structure": "a calculated one from the Alexandria database"}, "values": {"unscreened_plasma_energy_of_free_electrons_eV": 3.24, "least_unscreened_plasma_energy_over_polarisations_eV": 3.18, "polarisation_of_plasmon_and_onset": "none, as they are those of the mean ε", "lowest_plasmon_eV": 15.81, "interband_onset_eV": null, "reflectance_percent": {"450 nm": 57, "550 nm": 59, "633 nm": 60, "650 nm": 60}, "permittivity_at_633_nm": {"ε1": -2.5, "ε2": 26}, "interband_ε2": {"0.5 eV": 52, "0.75 eV": 49, "1 eV": 43, "1.25 eV": 38, "1.5 eV": 34, "2 eV": 26, "3 eV": 15, "5 eV": 8.2}, "plasmonic_quality_−ε1/ε2_at_633_nm": 0.1, "colour_CIELAB": {"L*": 81, "a*": -1, "b*": 2, "C*": 2}, "sunlight_absorbed_by_an_opaque_piece_percent": 39, "daylight_through_a_10_nm_film_percent": 18, "width_of_hyperbolic_range_eV": 0.0, "absorption_of_a_small_sphere_in_water_um2_per_um3": {"400 to 700 nm": 14, "700 to 1350 nm": 3.9}, "mean_interband_ε2_from_800_to_2500_nm": 43}, "ground_state": {"method": "r²SCAN", "program": "dft", "energy_above_hull_meV_per_atom": 50, "magnetic_order": "ferromagnetic"}, "notes_on_the_results": {"notes": ["The free electrons' plasma energy is 3.24 eV (3.2 along a, 3.2 along b and 3.3 along c). The mean ε₁ first rises through zero at 0.52 eV, but with an ε₂ of 59 that is too damped to count as a plasmon. The lowest zero that is sharp, or has little loss, is the plasmon at 15.81 eV.", "The mean ε₂ of the transitions between bands is already over 1 at 0.3 eV, the lowest energy that is looked at, so no onset is given. A clear window, in which it stays under 1 just above the plasmon, is looked for only where the plasmon lies under 5 eV.", "The absorption of a small sphere of it in water has no strong, clear peak between 0.5 and 5 eV, but rises to 66 μm² per μm³ by 5 eV. The sphere's plasmon needs ε₁ near −3.5 and a small ε₂.", "From 0.59 eV to 1.63 eV, ε₁ is negative for one polarisation and positive for another. But to count as hyperbolic it has to be larger in size than ε₂ in both, and no such range is 0.05 eV wide. Within that stretch it comes nearest at 1.08 eV, where ε is 7.8 + 44i along a, −3.7 + 41i along b and 11 + 42i along c."]}, "run_times": {"this_property": ["r²SCAN single point with independent-particle optics (6 atoms, 864 k-points, 432-point k-mesh for the optics, 101 bands, k·p interpolation between the k-points, spin-polarised): 1.7 min on 16 vCPUs (Intel Xeon)."]}}